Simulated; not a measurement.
{"formula": "Co2NiP", "space_group": "I-4", "property": "orbital make-up of the electronic states", "method": {"name": "r²SCAN, with Löwdin's projections of the states", "program": "our DFT code", "known_error": "In our tests on 61 crystals, our DFT code and VASP agreed within 0.05 eV on a centre and 1 point on a share nine times in ten, but another choice of orbitals often changes a share by 10 to 60% of itself, and typically moves a centre by 0.1 eV, or by 0.3 for an early metal's d and 0.7 for a metal's p."}, "notes": ["Our DFT code projects the states on free atoms' orbitals, made orthogonal by Löwdin's method, and our own script averages over energy, so counts and shares are approximate.", "A shell's centre is the mean energy of the middle 80% of its filled states, over all its element's atoms, and its marks are the means around their 10% and 90% points. Its count includes its share of the bonds, so a formally empty shell has one too.", "Energies are from the Fermi level, and states are counted down to −12 eV, or −17 for P 3p. A shell may have gaps between its marks, so its centre is a mean and needn't be a level. Weight in a distant band can pull a mark far out, and the centre too.", "Densities of states are of both spins, and are converged to about 5%, except beside narrow peaks and in dips. Those at the Fermi level are averaged over about 0.1 eV, so beside a steep edge they take in its tail.", "The rest of the states lies in shells that aren't named, such as most elements' outer s, or in no orbital, as between the atoms. Most metals' empty p shells aren't projected on, so their neighbours' counts and shares take in part of that weight.", "The remaining notes are on the crystal's structure and ground state.", "r²SCAN puts the magnetic metals Cr, Fe and Co too low in energy beside many of their compounds, so one that has been made can seem unstable, most of all where that element is among its competing phases.", "r²SCAN can give a metal moments that are too large, or that the real one lacks, and can choose the wrong order."], "caution": "The crystal's structure or ground state is in some doubt; see the notes after the results.", "values": {"filled_shells": {"Co 3d": {"electrons_per_atom": 7.8, "centre_eV": -2.58, "lower_mark_eV": -5.0, "upper_mark_eV": -0.8}, "Ni 3d": {"electrons_per_atom": 8.9, "centre_eV": -2.32, "lower_mark_eV": -4.4, "upper_mark_eV": -0.9}, "P 3p": {"electrons_per_atom": 3.8, "centre_eV": -6.14, "lower_mark_eV": -8.1, "upper_mark_eV": -2.8}}, "states_at_the_fermi_level_per_eV_per_atom": 0.46, "mean_states_per_eV_per_atom_in_ranges_from_the_fermi_level": {"−1.5 to 0 eV": 1.26, "−0.3 to 0 eV": 0.54, "0 to 0.3 eV": 0.61, "0 to 1.5 eV": 0.62}, "shares_at_the_fermi_level_percent": {"Co 3d": 64, "Ni 3d": 19, "P 3p": 7, "the rest": 10}, "states_at_the_fermi_level_per_eV_per_atom_of_its_element": {"Co 3d": 0.59, "Ni 3d": 0.35, "P 3p": 0.13}}, "structure": {"cell": {"a": 8.938, "c": 4.273}, "sites": [["Co", "8g", 0.0338, 0.1326, 0.226], ["Co", "8g", 0.0754, 0.6029, 0.0058], ["Ni", "8g", 0.1668, 0.7195, 0.4976], ["P", "8g", 0.0508, 0.2069, 0.736]], "relaxed_in": "r²SCAN", "starting_structure": "a guess, made by putting other elements into another crystal's structure, and relaxing or resizing it with learned potentials"}, "ground_state": {"method": "r²SCAN", "program": "our DFT code", "energy_above_hull_meV_per_atom": 76, "magnetic_order": "ferrimagnetic", "kind_of_order_is_decided_in_this_method": false}, "notes_on_the_results": {"notes": ["Within 1.5 eV of the Fermi level the density of states, per eV and atom and averaged over about 0.1 eV, is highest (1.95) at −1.10 eV. Within 1.5 eV of the Fermi level it is lowest (0.40) at +1.30 eV.", "The remaining notes are on the crystal's structure and ground state.", "The magnetic order is undecided, since the lowest states are too close to rank with confidence."]}, "run_times": {"this_property": ["Our DFT code, r²SCAN single point with density of states (16 atoms, 9×9×9 k-mesh, 17×17×17 k-mesh for the density of states, spin-polarised): 11 min on 16 vCPUs (Intel Xeon)."]}}